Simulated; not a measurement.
{"formula": "CdSiP2", "space_group": "I-42d", "property": "point defect", "of": {"defect": "As on Si's site"}, "method": {"name": "DD-RSH-CAM supercell at one k-point, with the atoms relaxed from where r²SCAN left them after a search in PBEsol, and corrected for its size, with r²SCAN's changes of energy in a larger supercell of 96 atoms", "program": "VASP 6.6.1, with our DFT code for the band gap and the permittivities, and pydefect 0.10.1 for the correction", "known_error": "Seventeen donors' levels were 0.19 eV from measured ones on average, but the six deeper than 0.1 eV were 0.4 off and the worst 1.7; those tests had no larger supercell and no relaxation in the hybrid."}, "notes": ["Charges from +1 to −1 were calculated, in a supercell of 48 atoms whose images lie 10.4 Å apart. There, at one mean-value k-point, away from Γ, VASP relaxed nine defect structures with PBEsol, and then, with r²SCAN, the best at each charge that the defect held. A relaxation stops, often at its first step in the second functional, once it is predicted to gain under 4 meV more in the first or 8 meV in the second, and that gain is counted. One that runs out of steps may have up to 50 meV left. The size correction (after Kumagai and Oba) uses a static permittivity of 11.8 to 12.3 by axis.", "Only the nearest neighbours are listed, so longer bonds may be left out.", "The remaining notes are on the crystal's structure and ground state.", "The gap in r²SCAN is typically 20 to 30% too narrow, by our tests."], "structure": {"cell": {"a": 5.694, "c": 10.482}, "sites": [["Cd", "4a", 0, 0, 0], ["Si", "4b", 0, 0, 0.5], ["P", "8d", 0.2962, 0.25, 0.125]], "relaxed_in": "r²SCAN", "starting_structure": "a calculated one from the Open Quantum Materials Database"}, "values": {"host_band_gap_eV": 2.04, "stable_charges": [1, 0, -1], "transition_levels": [{"charges": "+1/0", "above_valence_band_eV": 1.61, "below_conduction_band_eV": 0.43}, {"charges": "0/-1", "above_valence_band_eV": 1.85, "below_conduction_band_eV": 0.19}], "capture_of_a_carrier": {"charge_before": 0, "captures": "hole", "zero_phonon_line_eV": 1.61, "relaxation_energy_eV": 0.24, "mean_phonon_energy_meV": 39, "huang_rhys_factor": 6.1, "classical_barrier_to_nonradiative_capture_eV": 1.96, "emission_peak_if_radiative_eV": 1.37, "emission_width_at_300_K_eV": 0.28}}, "ground_state": {"method": "r²SCAN", "program": "our DFT code", "energy_above_hull_meV_per_atom": 0, "magnetic_order": "none"}, "notes_on_the_results": {"notes": ["VASP then relaxed the perfect cell and three of the defect's structures in DD-RSH-CAM, on the same lattice. The perfect cell's atoms moved by up to 0.02 Å, which gained 0.02 eV, and the defect's structures were given the same moves beforehand. The valence-band top is the perfect cell's highest level, moved by r²SCAN's step from its k-point to the true top. The gap of 2.04 eV is DD-RSH-CAM's by our DFT code on r²SCAN's structure, less the 0.01 eV by which relaxing narrowed it at the cell's k-point. DD-RSH-CAM's share of exact exchange falls from 100% at short range to 10% at long range, which is the inverse of the crystal's electronic permittivity, and is half way between at 0.4 Å.", "With r²SCAN, VASP also relaxed the states that are stable or nearly so in a larger supercell, of 96 atoms whose images lie 13.2 Å apart, and corrected them likewise. That changed their energies by 0.00 eV at +1, −0.02 eV at 0 and +0.04 eV at −1. DD-RSH-CAM wasn't run in that cell, and its energies at those charges are given the same changes.", "As the Fermi level rises through the gap, the defect's charge goes from +1 to 0, then −1. (+1/0) lies 1.61 eV above the valence-band top and 0.43 eV below the conduction-band bottom. (0/−1) lies 1.85 eV above the valence-band top and 0.19 eV below the conduction-band bottom.", "Counting from the valence-band top, the study from r²SCAN's energies, in HSE06's gap of 2.0 eV, has (+1/0) at 1.46 eV; (0/−1) at 1.86 eV. That puts (+1/0) 0.56 eV and (0/−1) 0.15 eV below HSE06's conduction-band bottom.", "At a charge of +1, it has 4 P at 2.31 Å, where Si had 4 P at 2.25 Å. At a charge of 0, with one unpaired electron and 79% of the atoms' spin on four P and one As, it has 4 P at 2.38 Å, where Si had 4 P at 2.25 Å. At a charge of −1, it has 4 P at 2.34 to 2.51 Å, where Si had 4 P at 2.25 Å, and lies 0.3 Å off the site.", "The defect's own relaxation in DD-RSH-CAM gained 0.01 eV at +1, 0.01 eV at 0 and 0.05 eV at −1.", "At a charge of 0 the defect can capture a hole from the valence-band top, which frees 1.61 eV. The atoms then move, by 1.9 amu^½ Å in mass-weighted distance, and give 0.24 eV to phonons, so the emission peaks at 1.37 eV. Of that relaxation, 0.04 eV is the correction for the cell's size, mostly for the ions' polarisation beyond it. The motion and its forces are only those within the cell. By the forces that set off that motion, the phonons' mean energy is 39 meV, and so the Huang–Rhys factor is 6.1. That makes the band 0.23 eV wide at half its height in the cold, and 0.28 eV at 300 K. The two states' parabolas cross 2.0 eV up, which is the classical barrier to capture without light. Any error in DD-RSH-CAM's gap passes into these energies. Stiff modes rule the phonons' mean energy, so the Huang–Rhys factor is a lower bound. This hybrid's light wasn't checked against measurement."]}, "run_times": {"this_property": ["Our DFT code, r²SCAN DFPT permittivity and Born charges with their ground state (8 atoms, 5×5×5 k-mesh, further k-points of its own for the field's response): 17 s on 16 vCPUs (AMD EPYC).", "Our DFT code, RPA@r²SCAN dielectric matrix at one q-point with its ground state (8 atoms, 4 k-points, 709 empty bands, 150 eV screening cutoff): 14 s on 16 vCPUs (Intel Xeon).", "Our DFT code, DD-RSH-CAM single point (8 atoms, 75 k-points): 26 s on 16 vCPUs (AMD EPYC).", "Our DFT code, DD-RSH-CAM's screened stand-in single point with band energies (8 atoms, 75 k-points, bands at 3 k-points): 37 s on 16 vCPUs (AMD EPYC).", "Our DFT code, r²SCAN single point (8 atoms, 75 k-points): 7 s on 4 vCPUs (AMD EPYC).", "Our DFT code, HSE06 single point with band energies (8 atoms, 75 k-points, bands at 3 k-points): 36 s on 16 vCPUs (AMD EPYC).", "Our DFT code, r²SCAN single point with band energies (8 atoms, 5×5×5 k-mesh, bands at 4 k-points): 8 s on 4 vCPUs (AMD EPYC).", "Our DFT code, r²SCAN DFPT Γ-point phonons, permittivity and Born charges with their ground state (8 atoms, 5×5×5 k-mesh, further k-points of its own for the field's response): 20 s on 16 vCPUs (AMD EPYC).", "pydefect, finite-size charge corrections, 14 runs: 2 to 3 s each on 4 vCPUs, summing to 30 s.", "Its runs, timed or not, include those on the perfect crystal, and the semilocal search for the defect's structures."]}}